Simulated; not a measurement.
{"step": "Ti(N(CH3)2)2Cl2* + AlH(CH3)2* → Ti(N(CH3)2)2Cl* + AlH(CH3)2Cl*", "face": "γ-TiAl(110)", "about": "Part of a network of reactions for the thermal atomic layer deposition of TiAl on itself. The slab was cut from the crystal at rev-vdW-DF2's lattice (a = 2.808, c = 4.064 Å), and is 8.4 Å thick, with its lowest 57% of atoms held and Al outermost. Its indices are those of the usual four-atom cell, whose a is √2 times that one. In rev-vdW-DF2 it had the lowest surface energy, by only 1 to 3%, of 8 endings of 5 low-index faces that aren't polar, each in its smallest cell, at chemical potentials midway between those of the film's equilibria with its two neighbouring solids. In rev-vdW-DF2's tests of this slab with Cl, CO and an adatom, a finer k-mesh than the energies' moved an energy of adsorption by up to 0.02 eV (1.3%), a wider cell (where the site was the same) by 0.02 eV (1.4%), and more held layers by 0.09 eV (6.0%), where the percentages are of those energies' mean size. The film is taken to be this form of the crystal, though it may grow in another, or be amorphous. The clean slab has no moment in rev-vdW-DF2, but r²SCAN+rVV10 has a magnetic state that is 5 meV an atom lower, which isn't used.", "method": "Plane-wave PAW DFT in our DFT code. rev-vdW-DF2 made the structures and vibrations, from starts that learned potentials proposed, and r²SCAN+rVV10, optB88-vdW and RPBE are single points on those structures. optB88-vdW is close kin to rev-vdW-DF2, so their agreement shows little, and RPBE has no dispersion, so it binds large fragments too weakly. A star marks what is adsorbed. Each fragment is alone in its cell on a clean face, where a film that grows is crowded and rough. Energies are electronic, with no zero-point energy unless they say so. The slab is Al64Ti48, with its lowest 64 atoms held, in a cell of 1.83 nm² by 27.5 Å, with a dipole correction. Its k-mesh is 2×2 shifted for structures and 2×2 shifted for energies, which are extrapolated from a Gaussian smearing of 0.2 eV. Each energy had a search for lower electronic states. rev-vdW-DF2's also tested for a magnet, and the other methods have spin only where it found one. Wavenumbers are with the slab held still, so by the reduced mass the stretch of a bond to one of its atoms is too low, by up to about half where that atom is much the lighter. Reactants and products are each at their lowest found, and apart, from runs that aren't among those timed here. For a metal complex that any cycle doses, a whole silane, H2, O2, O3 and N2O, that is only among the forms in which it lands from the gas. Atoms count as bonded within 1.22 times the sum of their covalent radii plus 0.1 Å, and hollows of different stacking aren't told apart.", "search": "The learned potential PET-MAD began 18 scans and 40 guesses with the bonds half made, and refined the lowest, which it also tried at 24 other places. Another learned potential climbed from 32 copies of the lowest tops. DFT tried 3 of the lowest paths, and a lower one may exist. Moves between sites and conformers are taken to be faster than the step. One calculator jumped between all these structures, which is the likely cause of any warning on its trajectory's energy.", "known_errors": ["Against 15 barriers of small molecules on Ru, Rh, Ir and NiAl, derived from measurements (three are those of functionals that match molecular beams, one of them RPBE), the mean absolute error was 0.41 eV (46% of the mean size) in rev-vdW-DF2, 0.50 (55%) in r²SCAN+rVV10, 0.35 (39%) in optB88-vdW and 0.16 (18%) in RPBE. On average rev-vdW-DF2 put the 7 from the gas 0.56 eV (77%) too low, the 5 splittings on the surface 0.29 eV (31%) too low and the 3 recombinations 0.28 eV (22%) too high. In rev-vdW-DF2, 29 differences between them of over 0.2 eV (0.87 on average) were 58% off, and 86% had the right sign. So rev-vdW-DF2 missed our pass mark (0.2 eV and 25%, with differences under 50% off and 85% right in sign). RPBE met it. Trends between faces are barely tested. No measured case had a halogen, a precursor or a large ligand, or was on Mo or a silicide.", "In all 26 whole reactions that were checked against tabulated enthalpies (of metal halides, carbonyls and RuO₄), all four methods put the way from the gaseous precursor to the film too far uphill, by a mean 1.6 to 1.9 eV a molecule (47% to 57% of the mean size). Their spread doesn't show this error, and how it's shared among the steps is unknown.", "A random 162 steps were searched again on PET-MAD alone, about three times as hard and from another seed. In rev-vdW-DF2 its top was over 0.1 eV lower (about 14% of a typical barrier) in 24, and that much higher in 11. Only 10 of the lower ones were converged saddles that lead to the products, and those were at most 0.5 eV lower.", "As a test of the program alone, VASP made r²SCAN+rVV10 single points on the same structures for 1099 steps of smaller fragments without spin. Its barriers differed from our DFT code's by a mean 0.004 eV (0.6% of their mean size), and by at most 0.03."], "outcome": "The top is a saddle that was converged on DFT's forces, with a negative curvature along its mode. DFT relaxations from its two sides gave the structures before and after it. Those could stop at 0.05 eV/Å, so either may be a shelf and no true minimum. It's the highest point of a path of several stages, not all of which DFT followed.", "top_above_the_reactants_eV": {"rev-vdW-DF2": 0.84, "r²SCAN+rVV10": 1.0, "optB88-vdW": 0.68, "RPBE": 0.74, "range": "0.32 eV, 39% of their mean size (0.32 eV without RPBE)"}, "reaction_energy_eV": {"rev-vdW-DF2": 0.14, "r²SCAN+rVV10": 0.06, "optB88-vdW": 0.15, "RPBE": -0.04, "range": "0.19 eV, of values near zero (0.09 eV without RPBE)", "signs": "differ, but only by RPBE's"}, "rates": {"about": "By transition-state theory, at kT/h over the highest in free energy of the top and the two sides, with no tunnelling, diffusion or count of equivalent paths. Where two fragments meet, a constant is per site, and is to be multiplied by both coverages. The adsorbate's atoms vibrate harmonically on a rigid slab, with imaginary modes and those under 50 cm⁻¹ raised to that, which understates the entropy of what is loosely bound.", "°C": [200, 300, 400], "forward": {"rev-vdW-DF2_zero_point_change_to_the_top_eV": 0.03, "rev-vdW-DF2_prefactor_over_the_top_at_300_°C_per_s": "5.5e+13", "log10_rate_constant_per_s": {"rev-vdW-DF2": [4.4, 6.1, 7.2], "r²SCAN+rVV10": [2.7, 4.7, 6.0], "optB88-vdW": [6.1, 7.5, 8.4], "RPBE": [5.5, 6.9, 8.0], "range": [3.4, 2.8, 2.4], "range_without_RPBE": [3.4, 2.8, 2.4]}}, "backward": {"rev-vdW-DF2_zero_point_change_to_the_top_eV": 0.07, "rev-vdW-DF2_prefactor_over_the_top_at_300_°C_per_s": "5.0e+12", "log10_rate_constant_per_s": {"rev-vdW-DF2": [4.5, 5.9, 6.9], "r²SCAN+rVV10": [2.0, 3.9, 5.1], "optB88-vdW": [6.4, 7.5, 8.2], "RPBE": [3.7, 5.2, 6.3], "range": [4.4, 3.6, 3.1], "range_without_RPBE": [4.4, 3.6, 3.1]}}}, "in_rev-vdW-DF2": {"apart": {"Ti(N(CH3)2)2Cl2*": "Ti to 4 Al and 1 Ti; N to 1 Al (×2); Cl to 1 Al (×2)", "AlH(CH3)2*": "Al to 2 Al and 2 Ti; C to 1 Al; H to 1 Al and 1 Ti", "AlH(CH3)2Cl*": "Al to 4 Al and 1 Ti; C to 1 Al (×2); H to 2 Ti", "Ti(N(CH3)2)2Cl*": "Ti to 4 Al and 1 Ti; N to 1 Al (×2)"}, "along_the_path": {"before": {"eV_against_the_top_on_the_structures_mesh": -0.78, "parting_Ti1–Cl20_Å": 2.38, "forming_Cl20–Al22_Å": 4.63, "bonded": "Ti to 4 Al and 1 Ti; N to 1 Al (×2); Cl to 1 Al (×2); Al to 2 Al and 1 Ti; C to 1 Al; H to 1 Al"}, "top": {"eV_against_the_top_on_the_structures_mesh": 0.0, "parting_Ti1–Cl20_Å": 2.4, "forming_Cl20–Al22_Å": 3.09, "bonded": "Ti to 4 Al and 1 Ti; N to 1 Al (×2); Cl to 1 Al (×2); Al to 1 Al; H to 1 Al"}, "after": {"eV_against_the_top_on_the_structures_mesh": -0.36, "parting_Ti1–Cl20_Å": 2.49, "forming_Cl20–Al22_Å": 2.34, "bonded": "Ti to 4 Al and 1 Ti; N to 1 Al (×2); Cl to 1 Al; H to 1 Al"}}, "at_the_top": {"bonds_to_the_slab_Å": {"Ti1–Ti(s)": [2.83], "Ti1–Al(s)": [2.88, 2.89, 2.96, 2.96], "N6–Al(s)": [1.96], "N15–Al(s)": [1.97], "Cl20–Al(s)": [2.59], "Cl21–Al(s)": [2.45], "Al22–Al(s)": [3.06], "H31–Al(s)": [1.75]}, "own_bonds_Å": {"Ti1–N6": 2.29, "C2–N6": 1.48, "N6–C7": 1.48, "Ti1–N15": 2.28, "C11–N15": 1.48, "N15–C16": 1.48, "Ti1–Cl20": 2.4, "Ti1–Cl21": 2.39, "Al22–C23": 1.95, "Al22–C27": 1.96, "Al22–H31": 1.64}, "bader_charge_e": -1.84, "bader_charges_e": {"Ti1": 1.31, "C2": 0.3, "N6": -1.34, "C7": 0.29, "C11": 0.29, "N15": -1.34, "C16": 0.3, "Cl20": -0.74, "Cl21": -0.74, "Al22": 2.2, "C23": -0.75, "C27": -0.74}, "work_function_eV": {"clean": 4.27, "with_it": 3.88}, "d_band_centre_of_the_bonded_atoms_when_clean_eV": 1.13, "largest_move_of_a_slab_atom_Å": 0.21, "wavenumbers_cm-1": "82i 15 39 57 65 76 79 81 94 105 123 125 137 139 153 172 176 185 190 207 213 223 235 257 264 267 277 301 307 324 342 344 425 431 515 517 539 554 582 621 667 697 720 885 889 938 1012 1013 1066 1066 1092 1093 1121 1122 1172 1181 1194 1195 1381 1381 1386 1392 1398 1403 1410 1412 1419 1422 1435 1436 1442 1444 1450 1451 1788 2858 2862 2889 2890 2916 2919 2922 2932 2941 2943 2988 2997 3011 3012 3017 3019 3025 3026", "structure_Å": "Ti1 0.00 0.00 1.66; C2 -0.91 -2.97 2.87; H3 -0.66 -4.05 2.88; H4 -0.99 -2.62 3.92; H5 -1.88 -2.85 2.39; N6 0.16 -2.24 2.14; C7 1.44 -2.69 2.72; H8 2.29 -2.31 2.16; H9 1.54 -2.36 3.77; H10 1.48 -3.80 2.72; C11 -1.45 2.68 2.72; H12 -1.49 3.79 2.72; H13 -1.56 2.35 3.77; H14 -2.30 2.30 2.15; N15 -0.17 2.23 2.15; C16 0.89 2.94 2.90; H17 0.66 4.02 2.94; H18 0.97 2.56 3.93; H19 1.87 2.83 2.41; Cl20 -2.19 -0.29 2.61; Cl21 2.24 0.26 2.46; Al22 -5.15 0.48 3.02; C23 -5.44 -1.43 3.28; H24 -6.52 -1.68 3.21; H25 -4.91 -2.04 2.53; H26 -5.10 -1.73 4.28; C27 -5.66 1.90 4.26; H28 -5.24 2.88 3.97; H29 -6.76 2.01 4.30; H30 -5.32 1.67 5.29; H31 -4.38 1.16 1.75; Ti(s) -0.01 0.01 -1.17; Al(s) 0.02 2.50 0.21; Al(s) -0.04 -2.49 0.21; Al(s) 2.36 0.84 0.09; Al(s) -2.37 -0.81 0.08; Al(s) -4.62 0.89 0.03"}}, "notes": ["Whatever has over nine atoms other than H is in a wider cell than the rest. Each energy is taken against its own cell's clean slab."], "notes_on_the_results": {"doubts": ["AlH(CH3)2Cl* is 0.19 eV higher in rev-vdW-DF2 in the lowest pose found with no bond past the usual limit."]}, "run_times": ["a search for a fragment's poses with the learned potential PET-MAD (133 atoms): 1,785 s on 16 vCPUs (AMD EPYC).", "a search for a step's saddles with the learned potential PET-MAD (143 atoms): 3,178 s on 16 vCPUs (Intel Xeon).", "rev-vdW-DF2 search for a saddle and its ends in our DFT code, with the learned potential PET-MAD choosing the steps, 2 runs (143 atoms): 1,540 to 3,294 s each on 16 vCPUs (Intel Xeon).", "rev-vdW-DF2 relaxation of a slab in our DFT code (112 atoms): 58 s on 16 vCPUs (AMD EPYC).", "rev-vdW-DF2 single point on a slab in our DFT code, with a search for lower electronic states, 3 runs (112 to 143 atoms): 32 to 688 s each on 16 vCPUs (AMD EPYC).", "r²SCAN+rVV10 single point on a slab in our DFT code, with a search for lower electronic states, 2 runs (112 to 143 atoms): 96 to 155 s each on 16 vCPUs (AMD EPYC).", "optB88-vdW single point on a slab in our DFT code, with a search for lower electronic states, 2 runs (112 to 143 atoms): 53 to 69 s each on 16 vCPUs (AMD EPYC).", "RPBE single point on a slab in our DFT code, with a search for lower electronic states, 2 runs (112 to 143 atoms): 35 to 101 s each on 16 vCPUs (AMD EPYC, Intel Xeon).", "searches for saddles and their ends with a learned potential, and not DFT (143 atoms): 21 s on one shared H100.", "rev-vdW-DF2 force constants of an adsorbate by finite differences in our DFT code, 6 runs (143 atoms): 907 to 2,801 s each on 16 vCPUs (AMD EPYC, Intel Xeon)."]}